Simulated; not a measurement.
{"formula": "CaPbCdCl6", "space_group": "P-31c", "property": "spin–orbit splittings at the band edges", "method": {"name": "r²SCAN with spin–orbit coupling", "program": "dft", "known_error": "In our tests on 11 semiconductors with no atom heavier than tellurium, r²SCAN's split-off energies were typically 5% under the measured ones (in Carrier and Wei, arXiv:cond-mat/0403409), while its gaps are usually too narrow, and its spin splittings have had only one test against measurement (Sakano et al., arXiv:1205.3005)."}, "notes": ["The bands, and so the gap, were made self-consistent with spin–orbit coupling, with no atom moved.", "The crystal has an inversion, which with time reversal keeps every level twofold, so no band's spins are split.", "Coordinates of k are in the reciprocal axes of the conventional cell.", "The remaining notes are on the crystal's structure and ground state.", "Without spin–orbit coupling, the gap in r²SCAN+rVV10 of a halide of Tl or Pb is typically about 10% too narrow.", "With spin–orbit coupling a gap in r²SCAN+rVV10 is usually too narrow, so it needn't be nearer the real one than the gap without."], "structure": {"cell": {"a": 6.851, "c": 12.317}, "sites": [["Ca", "2c", "1/3", "2/3", 0.25], ["Pb", "2b", 0, 0, 0], ["Cd", "2d", "2/3", "1/3", 0.25], ["Cl", "12i", 0.0106, 0.3585, 0.6287]], "relaxed_in": "r²SCAN+rVV10", "starting_structure": "a calculated one from the Alexandria database"}, "values": {"r²SCAN_gap_without_the_coupling_eV": 4.14, "r²SCAN_gap_with_the_coupling_eV": 3.57, "valence_top_at": "near k = (0.33, 0.33, 0.42)", "conduction_bottom_at": "near k = (0.33, 0.33, 0.42)", "valence_spin_splitting_meV": 0, "valence_spin_splitting_coefficient_α_eV_Å": 0, "conduction_spin_splitting_meV": 0, "conduction_spin_splitting_coefficient_α_eV_Å": 0}, "ground_state": {"method": "r²SCAN+rVV10", "program": "dft", "energy_above_hull_meV_per_atom": 34, "magnetic_order": "none"}, "notes_on_the_results": {"notes": ["Without the coupling, neither edge is a threefold level that lies clear of the other bands, so no split-off energy is given."]}, "run_times": {"this_property": ["r²SCAN single point, 2 runs (18 atoms): 20 s (32 k-points) and 26 s (75 k-points) on 4 vCPUs (Intel Xeon).", "r²SCAN single point with band energies, 2 runs (18 atoms, 32 k-points): 10 s (bands at 25 k-points) and 13 s (bands at 21 k-points) on 16 vCPUs (Intel Xeon).", "r²SCAN single point with band energies, 2 runs (18 atoms, 32 k-points): 21 s (bands at 6 k-points) and 32 s (bands at 16 k-points) on 4 vCPUs (Intel Xeon).", "r²SCAN+SOC single point with band energies (18 atoms, 32 k-points, with a search for the band edges over many further k-points): 20 s on 16 vCPUs (Intel Xeon).", "Together these used 18 vCPU-minutes."]}}